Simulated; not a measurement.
{"property": "core-level binding energies and their shifts (XPS)", "surface": "bare Rh(111)", "species": "NMe3 (trimethylamine), adsorbed whole. Its N is bonded to 1 Rh of the surface.", "structure_from": "r²SCAN+rVV10 in our DFT code relaxed it, after a search with a learned potential. It's the lowest structure found in which the adsorbate stays whole, and its reactions, which may lead lower, weren't searched for. In that functional it lies at -1.59 eV from the clean slab and the free adsorbate.", "series": ["Core levels after adsorption of ammonia and the methylamines on bare Rh(111), changing the number of methyl groups", "Core levels after adsorption of NMe3 on the close-packed faces of bare metals, changing the metal"], "slab": "The slab was cut from the bulk crystal, with 4 atomic layers. The lowest 2 are held at the bulk's places. Here its cell has 64 Rh, 3 C, N and 9 H in all, on 0.99 nm², which makes 1.01 of the added species per nm².", "definition": "A binding energy is the energy that takes one electron out of that atom's core shell, with the other electrons relaxed and the nuclei held, as in the main line of an X-ray photoelectron spectrum (XPS). It counts from the Fermi level. For a shift from a gas, the clean face's work function is added. A shift is this line less the other, so that a positive one is a higher binding energy. Its initial-state part is the change in the depth of the shell's Kohn–Sham level without a hole, and its final-state part is the rest, which is negative where the hole is better screened. Satellites, multiplets and vibrations are left out.", "method": "Plane-wave PAW DFT in VASP 6.6.1, in r²SCAN, RPBE and PBEsol, all on that one structure, with a cutoff of 450 eV, real-space projectors, Gaussian smearing of 0.15 eV, a Γ-centred 3×3 mesh, and the Coulomb kernel cut off across the vacuum. The PAW files are Rh, C, N_GW and H. Each energy is the difference of two self-consistent total energies, with and without the hole (ΔSCF). The hole is spherical and has no spin, and the rest of the core is frozen. The runs have no spin. The electron goes to the Fermi level. Our own classical correction, for a charge and its mirror image with the calculated dipole, takes out the repulsion of the hole's periodic images. Charges are Bader's, from critic2, and count the hole's own. They're only a rough guide to a shift, since a hole makes its atom's basin swell, and the border between two atoms of one element moves easily. So a species' gain of Bader electrons overstates what the hole draws from the slab, most of all where its atom is bonded to the surface. A bond here is a distance within about 0.4 Å of the sum of two covalent radii.", "scale": "The calculation gives only differences, so each functional is made to match one measured line of each element, which no shift depends on: N 1s at 405.52 eV in NH3 gas (as given by Jana and Herbert, 2023); C 1s at 290.84 eV in CH4 gas (as given by Wang and Chong, 2025); Rh 3d5/2 at 307.2 eV from the Fermi level in rhodium (as given by the X-Ray Data Booklet).", "known_errors": "Our lab check was on faces of metals, clean and with atoms or small molecules. r²SCAN missed 19 measured shifts of the substrate's own top atoms by 0.07 eV on average, or 20% of their mean size (RPBE by 0.06 eV and PBEsol by 0.06 eV), and by 0.1 at most, and had the right sign in 15 of the 15 of 0.2 eV or more. It missed 34 binding energies by 0.20 eV on average, or 0.05% (RPBE by 0.26 eV and PBEsol by 0.27 eV), and by 0.7 at most. In a change of those from one species or surface to another it missed by 0.29 eV, or 23% of the changes' mean size. That met our own marks. It had no case like this one, with such a species on this sort of substrate, so these values' errors may be larger. On the molecules by which we chose the PAW files, r²SCAN's shifts differed on average from those of all-electron PySCF, whose whole core relaxes, by 0.04 eV for N (1%; 8 molecules; 0.02 eV in the final-state part alone) and 0.05 eV for C (1%; 10 molecules; 0.03 eV in the final-state part alone). No all-electron calculation has tested the frozen core of Rh. In tests on Al, Cu or Ru, a line moved by 0.02 eV on average and 0.07 at most with the holes twice as far apart, at the same coverage (6 holes, in PBEsol); by 0.01 eV on average and 0.02 at most with a finer k-mesh (6 holes, in PBEsol); by 0.04 eV on average and 0.14 at most with a cutoff of 600 eV and exact projectors (6 holes, in r²SCAN). At the top of a tall species the holes' distance moved one by 0.11 eV. No thicker slab of a metal was tested. No shift of a surface species from a free molecule was checked against measurements, and such a one also has the error of the face's vacuum level. The lines are for this coverage, and include the field of the species in the other cells. In three PBEsol tests outside metals, a quarter of the coverage moved a line by 0.14 to 0.37 eV, or 14 to 27% of the species' change to the vacuum level. A line also depends on its structure: bonds 0.02 Å shorter moved one molecule's Hf 4f by 0.22 eV.", "substrate": {"about": "Its own lines are of a hole in a supercell of 64 atoms of the bulk crystal, at the slab's calculated lattice. The scales' crystals have lattices of their own, so even a pure metal's line can differ a little from the one that sets its scale.", "binding_energy_eV": {"Rh 3d5/2": {"r²SCAN": 307.22, "RPBE": 307.22, "PBEsol": 307.22}}, "clean_face's_work_function_eV": {"r²SCAN": 5.14, "RPBE": 4.97, "PBEsol": 5.29}, "work_function_with_the_species_in_r²SCAN_eV": 3.92}, "lines": [{"line": "N 1s", "atom": "N1", "which_is": "N in NMe3, bonded to 3 C, and to Rh of the surface", "atoms_like_it_with_itself": 1, "bond_lengths_ang": {"C": [1.48, 1.48, 1.48], "surface Rh": [2.2]}, "height_over_the_clean_face's_outermost_heavy_atom_ang": 2.4, "binding_energy_eV": {"r²SCAN": 400.11, "RPBE": 400.13, "PBEsol": 400.17}, "shifts": [{"from": "free NMe3's N bonded to 3 C", "eV": {"r²SCAN": 0.49, "RPBE": 0.35, "PBEsol": 0.54}, "initial-state_part_in_r²SCAN_eV": 3.33, "final-state_part_in_r²SCAN_eV": -2.84}], "in_r²SCAN": {"bader_charge_without_and_with_the_hole_e": [-1.07, -1.11], "species'_gain_of_bader_electrons_with_the_hole": 0.43, "correction_for_the_hole's_images_already_included_eV": -0.05}}, {"line": "C 1s", "atom": "C2", "which_is": "C in NMe3, bonded to 3 H and N", "atoms_like_it_with_itself": 3, "bond_lengths_ang": {"H": [1.09, 1.09, 1.1], "N": [1.48]}, "height_over_the_clean_face's_outermost_heavy_atom_ang": 2.9, "binding_energy_eV": {"r²SCAN": 285.5, "RPBE": 285.46, "PBEsol": 285.34}, "shifts": [{"from": "free NMe3's C bonded to 3 H and N", "eV": {"r²SCAN": -0.63, "RPBE": -0.79, "PBEsol": -0.66}, "initial-state_part_in_r²SCAN_eV": 1.84, "final-state_part_in_r²SCAN_eV": -2.47}], "in_r²SCAN": {"bader_charge_without_and_with_the_hole_e": [0.26, -0.8], "species'_gain_of_bader_electrons_with_the_hole": 0.4, "correction_for_the_hole's_images_already_included_eV": -0.06}}, {"line": "Rh 3d5/2", "atom": "Rh3", "which_is": "surface Rh bonded to 9 Rh, and to N of the species", "atoms_like_it_with_itself": 1, "bond_lengths_ang": {"Rh": "2.70 to 2.76", "species N": [2.2]}, "height_over_the_clean_face's_outermost_heavy_atom_ang": 0.2, "binding_energy_eV": {"r²SCAN": 307.11, "RPBE": 307.07, "PBEsol": 307.08}, "shifts": [{"from": "the substrate's own line", "eV": {"r²SCAN": -0.11, "RPBE": -0.15, "PBEsol": -0.14}, "initial-state_part_in_r²SCAN_eV": -0.26, "final-state_part_in_r²SCAN_eV": 0.15}], "in_r²SCAN": {"bader_charge_without_and_with_the_hole_e": [0.1, -0.02], "correction_for_the_hole's_images_already_included_eV": 0.0}}], "agreement_of_the_functionals": {"shifts_whose_sign_they_agree_on": 3, "shifts_whose_sign_they_disagree_on": 0, "their_mean_span": "0.13 eV, or 32% of the shifts' mean size"}, "clean_face's_top_atoms'_binding_energies_in_r²SCAN_eV": ["Rh bonded to 9 Rh, 0.0 Å deep: 306.79", "Rh bonded to 12 Rh, 2.2 Å deep: 307.41"], "structure": {"about": "In Å, with z along the outward normal. The atoms with lines are numbered, and the rest of the species and the slab's nearest atoms follow.", "cell_ang": [[10.714, 0.0, 0.0], [-5.357, 9.279, 0.0], [0.0, 0.0, 21.0]], "atoms": ["N1 0.00 0.00 0.00", "C2 1.20 -0.69 0.53", "Rh3 0.01 0.00 -2.20", "C -0.01 1.38 0.52", "C -1.19 -0.69 0.52", "H 0.88 1.91 0.17", "H -0.90 1.90 0.17", "H -0.01 1.36 1.62", "H 1.21 -1.72 0.17", "H 1.18 -0.67 1.63", "H 2.10 -0.18 0.17", "H -2.10 -0.19 0.17", "H -1.18 -0.68 1.62", "H -1.20 -1.73 0.17", "Rh -1.34 2.33 -2.37", "Rh 1.35 -2.34 -2.37", "Rh 2.70 0.00 -2.37", "Rh 1.35 2.33 -2.38", "Rh -2.69 0.00 -2.37", "Rh -1.34 -2.34 -2.38", "Rh -1.32 0.76 -4.50", "Rh 0.01 -1.54 -4.50", "Rh 1.34 0.76 -4.50"]}, "run_times": ["the ground state of a slab in VASP, in PBEsol and then RPBE and then r²SCAN (77 atoms): 1,485 s on 16 vCPUs (AMD EPYC).", "a core hole of a slab in VASP, in PBEsol and then RPBE and then r²SCAN, 3 runs (77 atoms): 1,677 to 2,681 s each on 16 vCPUs (AMD EPYC, Intel Xeon)."]}